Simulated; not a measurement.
{"formula": "K2ZnSe2", "space_group": "Ibam", "property": "band gap", "method": {"name": "HSE06, without phonons or spin–orbit coupling, but for the values that name the coupling", "program": "dft", "known_error": "In our tests on 150 semiconductors to which it gave 1 to 4 eV, HSE06 missed the measured gap by 0.3 eV on average, and was up to about 1 eV too narrow in ionic ones."}, "notes": ["The change that spin–orbit coupling makes to the gap is from HSE06 made self-consistent with it.", "In our tests on 16 gaps under 4 eV, HSE06 with the coupling was 0.2 eV narrower than measured on average, and it can be 1 eV narrower in an ionic crystal."], "values": {"band_gap_eV": 3.3, "gap_type": "direct", "valence_top_at": "Γ", "conduction_bottom_at": "Γ", "least_direct_gap_eV": 3.3, "band_gap_with_spin_orbit_eV": 3.18, "least_direct_gap_with_spin_orbit_eV": 3.18}, "measured": ["Measured: band gap 3.4 eV (powder, diffuse reflectance)."], "structure": {"cell": {"a": 6.851, "b": 13.095, "c": 6.401}, "sites": [["K", "8j", 0.174, 0.356, 0], ["Zn", "4a", 0, 0, 0.25], ["Se", "8j", 0.1924, 0.105, 0]], "relaxed_in": "r²SCAN+rVV10", "starting_structure": "a calculated one from the Materials Project"}, "ground_state": {"method": "r²SCAN+rVV10", "program": "dft", "energy_above_hull_meV_per_atom": 0, "band_gap_eV": 2.8, "magnetic_order": "none"}, "run_times": {"this_property": ["HSE06 single point with band energies, 2 runs (10 atoms): 11 s (3×3×3 k-mesh, bands at 5 k-points) and 18 s (32 k-points, bands at 3 k-points) on 16 vCPUs.", "r²SCAN+SOC single point with band energies (10 atoms, 3×3×3 k-mesh, with a search for the band edges over many further k-points): 7 s on 16 vCPUs (AMD EPYC).", "HSE06+SOC single point (10 atoms, 3×3×3 k-mesh): 37 s on 16 vCPUs (AMD EPYC).", "r²SCAN single point, 2 runs (10 atoms): 10 s (128 k-points) and 11 s (32 k-points) on 4 vCPUs (Intel Xeon).", "r²SCAN single point with band energies, 2 runs (10 atoms, 32 k-points): 12 s (bands at 4 k-points) and 13 s (bands at 60 k-points) on 4 vCPUs (Intel Xeon).", "Together these used 23 vCPU-minutes."]}}